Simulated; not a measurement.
{"formula": "La2Au5Zn5", "space_group": "Pmmm", "property": "orbital make-up of the electronic states", "method": {"name": "r²SCAN, with Löwdin's projections of the states", "program": "our DFT code", "known_error": "In our tests on 61 crystals, our DFT code and VASP agreed within 0.05 eV on a centre and 1 point on a share nine times in ten, but another choice of orbitals often changes a share by 10 to 60% of itself, and typically moves a centre by 0.1 eV, or by 0.3 for an early metal's d and 0.7 for a metal's p."}, "notes": ["Our DFT code projects the states on free atoms' orbitals, made orthogonal by Löwdin's method, and our own script averages over energy, so counts and shares are approximate.", "A shell's centre is the mean energy of the middle 80% of its filled states, over all its element's atoms, and its marks are the means around their 10% and 90% points. Its count includes its share of the bonds, so a formally empty shell has one too.", "In our tests against measurement (in arXiv:1505.05245 and arXiv:2007.11150), r²SCAN put the d states of Zn and Cd 1.6 to 3.2 eV too high.", "Energies are from the Fermi level, and states are counted down to −12 eV, or −17 for La 5d and Zn 3d. A shell may have gaps between its marks, so its centre is a mean and needn't be a level. Weight in a distant band can pull a mark far out, and the centre too.", "Densities of states are of both spins, and are converged to about 5%, except beside narrow peaks and in dips. Those at the Fermi level are averaged over about 0.1 eV, so beside a steep edge they take in its tail.", "The d shell of La is wide enough to take in part of the neighbours' states, so its weight in the filled states and at the Fermi level can be too high.", "The f shell of La is empty in the free atom, so its count is mixed in from other states, and its weight in the filled states and at the Fermi level depends much on the projection.", "These states are calculated without spin–orbit coupling, which would split Au 5d."], "caution": "Some of these results are doubtful; see the notes after them.", "values": {"filled_shells": {"La 5d": {"electrons_per_atom": 2.6, "centre_eV": -2.54, "lower_mark_eV": -6.7, "upper_mark_eV": -0.2}, "La 4f": {"electrons_per_atom": 0.2, "centre_eV": -2.45, "lower_mark_eV": -6.0, "upper_mark_eV": -0.2}, "Au 5d": {"electrons_per_atom": 9.7, "centre_eV": -4.99, "lower_mark_eV": -6.5, "upper_mark_eV": -3.6}, "Zn 3d": {"electrons_per_atom": 10.0, "centre_eV": -7.55, "lower_mark_eV": -8.0, "upper_mark_eV": -6.8}}, "states_at_the_fermi_level_per_eV_per_atom": 0.54, "mean_states_per_eV_per_atom_in_ranges_from_the_fermi_level": {"−1.5 to 0 eV": 0.39, "−0.3 to 0 eV": 0.52, "0 to 0.3 eV": 0.52, "0 to 1.5 eV": 0.4}, "shares_at_the_fermi_level_percent": {"La 5d": 42, "Au 5d": 7, "La 4f": 4, "Zn 3d": 1, "the rest": 47}, "states_at_the_fermi_level_per_eV_per_atom_of_its_element": {"La 5d": 1.34, "La 4f": 0.13, "Au 5d": 0.091, "Zn 3d": 0.008}}, "structure": {"cell": {"a": 4.459, "b": 5.412, "c": 9.679}, "sites": [["La", "1a", 0, 0, 0], ["La", "1g", 0, 0.5, 0.5], ["Au", "1d", 0.5, 0, 0.5], ["Au", "2q", 0, 0, 0.3186], ["Au", "2r", 0, 0.5, 0.1666], ["Zn", "1f", 0.5, 0.5, 0], ["Zn", "4v", 0.5, 0.2517, 0.2493]], "relaxed_in": "r²SCAN", "starting_structure": "a calculated one from the Alexandria database"}, "ground_state": {"method": "r²SCAN", "program": "our DFT code", "energy_above_hull_meV_per_atom": 30, "magnetic_order": "none"}, "notes_on_the_results": {"notes": ["Within 1.5 eV of the Fermi level the density of states, per eV and atom and averaged over about 0.1 eV, is highest (0.54) at the Fermi level. Within 1.5 eV of the Fermi level it is lowest (0.30) at the lower end of that range.", "The rest of the states lies in shells that aren't named, such as most elements' outer s, or in no orbital, as between the atoms. At the Fermi level it is so large that the named shells are a poor description. Most metals' empty p shells aren't projected on, so their neighbours' counts and shares take in part of that weight."]}, "run_times": {"this_property": ["Our DFT code, r²SCAN single point with density of states (12 atoms, 224 k-points, 1,260-point k-mesh for the density of states): 36 s on 16 vCPUs (AMD EPYC)."]}}